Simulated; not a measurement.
{"formula": "Ti2TeSe6", "space_group": "C2/m", "property": "spin–orbit splittings at the band edges", "method": {"name": "r²SCAN with spin–orbit coupling", "program": "dft", "known_error": "In our tests on 11 semiconductors with no atom heavier than tellurium, r²SCAN's split-off energies were typically 5% under the measured ones (in Carrier and Wei, arXiv:cond-mat/0403409), while its gaps are usually too narrow, and its spin splittings have had only one test against measurement (Sakano et al., arXiv:1205.3005)."}, "notes": ["The bands, and so the gap, were made self-consistent with spin–orbit coupling, with no atom moved."], "caution": "The crystal's structure or ground state is in some doubt; see the notes after the results.", "structure": {"cell": {"a": 16.491, "b": 3.671, "c": 7.564, "beta": 104.19}, "sites": [["Ti", "4i", 0.3268, 0, 0.6551], ["Te", "2a", 0, 0, 0], ["Se", "4i", 0.1716, 0, 0.1033], ["Se", "4i", 0.1694, 0, 0.5819], ["Se", "4i", 0.4891, 0, 0.7245]], "relaxed_in": "r²SCAN+rVV10", "starting_structure": "a calculated one from the Alexandria database"}, "values": {"r²SCAN_gap_without_the_coupling_eV": 0.08, "r²SCAN_gap_with_the_coupling_eV": 0.0}, "ground_state": {"method": "r²SCAN+rVV10", "program": "dft", "energy_above_hull_meV_per_atom": 30, "magnetic_order": "none"}, "notes_on_the_results": {"notes": ["With the coupling any gap is under 0.05 eV in this functional, so there are no band edges to tell of.", "HSE06 with the coupling keeps a gap, of 0.37 eV.", "The remaining notes are on the crystal's structure and ground state.", "In r²SCAN+rVV10, a gap as narrow as this crystal's is often half the real one, or less."]}, "run_times": {"this_property": ["r²SCAN single point, 2 runs (9 atoms): 11 s (36 k-points) and 24 s (200 k-points) on 4 vCPUs (AMD EPYC).", "r²SCAN single point with band energies (9 atoms, 108 k-points, bands at 179 k-points): 13 s on 16 vCPUs (AMD EPYC).", "r²SCAN single point with band energies (9 atoms, 108 k-points, bands at 22 k-points): 20 s on 4 vCPUs (AMD EPYC).", "r²SCAN+SOC single point with band energies (9 atoms, 80 k-points, with a search for the band edges over many further k-points): 22 s on 16 vCPUs (AMD EPYC).", "Together these used 13 vCPU-minutes."]}}